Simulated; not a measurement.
{"formula": "K3Sc3HfSe8", "space_group": "R-3m", "property": "spin–orbit splittings at the band edges", "method": {"name": "r²SCAN with spin–orbit coupling", "program": "dft", "known_error": "In our tests on 11 semiconductors with no atom heavier than tellurium, r²SCAN's split-off energies were typically 5% under the measured ones (in Carrier and Wei, arXiv:cond-mat/0403409), while its gaps are usually too narrow, and its spin splittings have had only one test against measurement (Sakano et al., arXiv:1205.3005)."}, "notes": ["The bands, and so the gap, were made self-consistent with spin–orbit coupling, with no atom moved.", "The crystal has an inversion, which with time reversal keeps every level twofold, so no band's spins are split.", "The remaining notes are on the crystal's structure and ground state.", "The gap in r²SCAN+rVV10 is typically 20 to 30% too narrow, by our tests.", "With spin–orbit coupling a gap in r²SCAN+rVV10 is usually too narrow, so it needn't be nearer the real one than the gap without."], "caution": "Some of these results are doubtful; see the notes after them.", "values": {"r²SCAN_gap_without_the_coupling_eV": 1.46, "r²SCAN_gap_with_the_coupling_eV": 1.3, "valence_top_at": "Γ", "conduction_bottom_at": "Γ", "valence_spin_splitting_meV": 0, "valence_spin_splitting_coefficient_α_eV_Å": 0, "conduction_spin_splitting_meV": 0, "conduction_spin_splitting_coefficient_α_eV_Å": 0}, "structure": {"cell": {"a": 7.808, "c": 22.969}, "sites": [["K", "9d", 0.5, 0, 0.5], ["Sc", "9e", 0.5, 0, 0], ["Hf", "3a", 0, 0, 0], ["Se", "6c", 0, 0, 0.2679], ["Se", "18h", 0.1653, 0.8347, 0.0654]], "relaxed_in": "r²SCAN+rVV10", "starting_structure": "a calculated one from the Alexandria database"}, "ground_state": {"method": "r²SCAN+rVV10", "program": "dft", "energy_above_hull_meV_per_atom": 1, "magnetic_order": "none"}, "notes_on_the_results": {"notes": ["Without the coupling, the valence edge at Γ has three levels within 677 meV. With it, the second pair of levels there lies 240 meV lower than the first, and the third 895 meV lower. The closest fit to one threefold level has a split-off energy of 441 meV. That doesn't count as a value, since levels so far apart may be unrelated, and fit by chance.", "Without the coupling, the conduction edge at Γ has three levels within 144 meV. With it, the second pair of levels there lies 149 meV higher than the first, and the third 166 meV higher. The closest fit to one threefold level has a split-off energy of 37 meV. That doesn't count as a value, since the fit misses one of the levels by 7.0 meV."]}, "run_times": {"this_property": ["r²SCAN single point, 2 runs (15 atoms): 9 s (25 k-points) and 21 s (100 k-points) on 4 vCPUs (Intel Xeon).", "r²SCAN single point with band energies (15 atoms, 25 k-points, bands at 38 k-points): 8 s on 16 vCPUs (Intel Xeon).", "r²SCAN single point with band energies (15 atoms, 25 k-points, bands at 3 k-points): 9 s on 4 vCPUs (Intel Xeon).", "r²SCAN+SOC single point with band energies (15 atoms, 25 k-points, with a search for the band edges over many further k-points): 15 s on 16 vCPUs (Intel Xeon).", "Together these used 8.7 vCPU-minutes."]}}